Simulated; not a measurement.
{"step": "cyclo[CH(SiI2)CHCHCHCH]* → (Cp)* + SiI2*", "abbreviations": {"Cp": "cyclopentadienyl, C5H5"}, "face": "NiSi(010)", "about": "Part of a network of reactions for the thermal atomic layer deposition of NiSi on itself. The slab was cut from the crystal at rev-vdW-DF2's lattice (a = 5.156, b = 3.364, c = 5.600 Å), and is 6.7 Å thick, with its lowest 40% of atoms held and Ni and Si outermost. In rev-vdW-DF2 its surface energy is 16% above that of the lowest face that was tried, (111), at chemical potentials midway between those of the film's equilibria with its two neighbouring solids. In rev-vdW-DF2's tests of this slab with Cl, CO and an adatom, a finer k-mesh than the energies' moved an energy of adsorption by up to 0.01 eV (0.9%), a wider cell (where the site was the same) by 0.05 eV (3.9%), and more held layers by 0.03 eV (2.3%), where the percentages are of those energies' mean size. Large adsorbates in the wide cell also shift the top atoms sideways, by up to 0.5 Å, which those tests don't cover. ", "method": "Plane-wave PAW DFT in our DFT code. rev-vdW-DF2 made the structures and vibrations, from starts that learned potentials proposed, and r²SCAN+rVV10, optB88-vdW and RPBE are single points on those structures. optB88-vdW is close kin to rev-vdW-DF2, so their agreement shows little, and RPBE has no dispersion, so it binds large fragments too weakly. A star marks what is adsorbed. Each fragment is alone in its cell on a clean face, where a film that grows is crowded and rough. Energies are electronic, with no zero-point energy unless they say so. The slab is Ni40Si40, with its lowest 32 atoms held, in a cell of 1.16 nm² by 22.5 Å, with a dipole correction. Its k-mesh is 2×2 shifted for structures and 3×3 shifted for energies, which are extrapolated from a Gaussian smearing of 0.2 eV. Each energy had a search for lower electronic states. rev-vdW-DF2's also tested for a magnet, and the other methods have spin only where it found one. Wavenumbers are with the slab held still, so by the reduced mass the stretch of a bond to one of its atoms is too low, by up to about half where that atom is much the lighter. Reactants and products are each at their lowest found, and apart, from runs that aren't among those timed here. Atoms count as bonded within 1.22 times the sum of their covalent radii plus 0.1 Å, and hollows of different stacking aren't told apart.", "search": "The learned potential PET-MAD began 18 scans and 40 guesses with the bonds half made, and refined the lowest, which it also tried at 24 other places. Another learned potential climbed from 32 copies of the lowest tops. A second search began from a low pose of cyclo[CH(SiI2)CHCHCHCH]* that DFT had relaxed. DFT tried 4 of the lowest paths, and a lower one may exist. Moves between sites and conformers are taken to be faster than the step. One calculator jumped between all these structures, which is the likely cause of any warning on its trajectory's energy.", "known_errors": ["Against 15 barriers of small molecules on Ru, Rh, Ir and NiAl, derived from measurements (three are those of functionals that match molecular beams, one of them RPBE), the mean absolute error was 0.41 eV (46% of the mean size) in rev-vdW-DF2, 0.50 (55%) in r²SCAN+rVV10, 0.35 (39%) in optB88-vdW and 0.16 (18%) in RPBE. On average rev-vdW-DF2 put the 7 from the gas 0.56 eV (77%) too low, the 5 splittings on the surface 0.29 eV (31%) too low and the 3 recombinations 0.28 eV (22%) too high. In rev-vdW-DF2, 29 differences between them of over 0.2 eV (0.87 on average) were 58% off, and 86% had the right sign. So rev-vdW-DF2 missed our pass mark (0.2 eV and 25%, with differences under 50% off and 85% right in sign). RPBE met it. Trends between faces are barely tested. No measured case had a halogen, a precursor or a large ligand, or was on Mo or a silicide.", "A random 162 steps were searched again on PET-MAD alone, about three times as hard and from another seed. In rev-vdW-DF2 its top was over 0.1 eV lower (about 14% of a typical barrier) in 24, and that much higher in 11. Only 10 of the lower ones were converged saddles that lead to the products, and those were at most 0.5 eV lower.", "As a test of the program alone, VASP made r²SCAN+rVV10 single points on the same structures for 1099 steps of smaller fragments without spin. Its barriers differed from our DFT code's by a mean 0.004 eV (0.6% of their mean size), and by at most 0.03."], "outcome": "The top is a saddle that was converged on DFT's forces, with a negative curvature along its mode. DFT relaxations from its two sides gave the structures before and after it. Those could stop at 0.05 eV/Å, so either may be a shelf and no true minimum.", "top_above_the_reactants_eV": {"rev-vdW-DF2": 1.06, "r²SCAN+rVV10": 1.14, "optB88-vdW": 1.02, "RPBE": 0.88, "range": "0.26 eV, 25% of their mean size (0.12 eV without RPBE)"}, "reaction_energy_eV": {"rev-vdW-DF2": -0.24, "r²SCAN+rVV10": -0.37, "optB88-vdW": -0.22, "RPBE": -0.46, "range": "0.24 eV, 74% of their mean size (0.15 eV without RPBE)", "signs": "agree"}, "rates": {"about": "By transition-state theory, at kT/h over the highest in free energy of the top and the two sides, with no tunnelling, diffusion or count of equivalent paths. Where two fragments meet, a constant is per site, and is to be multiplied by both coverages. The adsorbate's atoms vibrate harmonically on a rigid slab, with imaginary modes and those under 50 cm⁻¹ raised to that, which understates the entropy of what is loosely bound.", "°C": [200, 300, 400], "forward": {"rev-vdW-DF2_zero_point_change_to_the_top_eV": -0.07, "rev-vdW-DF2_prefactor_over_the_top_at_300_°C_per_s": "1.0e+13", "log10_rate_constant_per_s": {"rev-vdW-DF2": [2.4, 4.3, 5.6], "r²SCAN+rVV10": [1.6, 3.6, 5.1], "optB88-vdW": [2.8, 4.6, 5.9], "RPBE": [4.4, 5.9, 7.0], "range": [2.8, 2.3, 1.9], "range_without_RPBE": [1.2, 1.0, 0.8]}}, "backward": {"rev-vdW-DF2_zero_point_change_to_the_top_eV": -0.05, "rev-vdW-DF2_prefactor_over_the_top_at_300_°C_per_s": "7.6e+12", "log10_rate_constant_per_s": {"rev-vdW-DF2": [-0.4, 1.9, 3.6], "r²SCAN+rVV10": [-2.7, 0.1, 2.0], "optB88-vdW": [0.1, 2.4, 4.0], "RPBE": [-0.9, 1.6, 3.3], "range": [2.8, 2.3, 2.0], "range_without_RPBE": [2.8, 2.3, 2.0]}}}, "in_rev-vdW-DF2": {"apart": {"cyclo[CH(SiI2)CHCHCHCH]*": "Si to 2 Ni; I to 2 Ni; C to 1 Si (×2); C to 1 Ni (×2)", "(Cp)*": "C to 1 Si (×3); C to 1 Ni (×2)", "SiI2*": "I to 1 Ni (×2); Si to 2 Si"}, "along_the_path": {"before": {"eV_against_the_top_on_the_structures_mesh": -0.72, "parting_Si2–C4_Å": 1.89, "bonded": "Si to 1 Si; I to 1 Ni; C to 1 Ni; C to 2 Ni; C to 1 Si (×2)"}, "top": {"eV_against_the_top_on_the_structures_mesh": 0.0, "parting_Si2–C4_Å": 2.42, "bonded": "Si to 2 Si; I to 1 Ni; C to 1 Ni (×2); C to 1 Si (×2)"}, "after": {"eV_against_the_top_on_the_structures_mesh": -1.05, "parting_Si2–C4_Å": 3.65, "bonded": "Si to 2 Si; I to 1 Ni; C to 1 Ni (×3); C to 1 Si (×2)"}}, "at_the_top": {"bonds_to_the_slab_Å": {"Si2–Si(s)": [2.36, 2.51], "I3–Ni(s)": [2.68], "C6–Ni(s)": [2.14], "C8–Ni(s)": [2.16], "C10–Si(s)": [1.99], "C12–Si(s)": [1.95]}, "own_bonds_Å": {"I1–Si2": 2.52, "Si2–I3": 2.62, "Si2–C4": 2.42, "C4–C6": 1.46, "C6–C8": 1.43, "C8–C10": 1.52, "C4–C12": 1.52, "C10–C12": 1.57}, "bader_charge_e": -1.45, "bader_charges_e": {"I1": -0.45, "Si2": 0.69, "I3": -0.33, "C4": -0.19, "C6": -0.11, "C8": -0.14, "C10": -0.54, "C12": -0.57}, "work_function_eV": {"clean": 5.01, "with_it": 4.62}, "d_band_centre_of_the_bonded_atoms_when_clean_eV": -1.77, "largest_move_of_a_slab_atom_Å": 0.31, "wavenumbers_cm-1": "234i 29 37 43 66 76 102 167 193 255 268 309 328 353 400 551 616 662 710 768 781 845 879 934 964 1010 1014 1041 1060 1137 1195 1219 1291 1331 2900 2955 2985 2994 3077", "structure_Å": "I1 0.00 0.00 3.49; Si2 -1.48 1.04 1.73; I3 -3.87 1.44 2.71; C4 -0.94 3.32 2.33; H5 -1.23 2.99 3.34; C6 0.48 3.59 2.15; H7 1.24 2.97 2.64; C8 0.69 4.94 1.78; H9 1.58 5.48 2.15; C10 -0.63 5.68 1.69; H11 -0.74 6.35 2.57; C12 -1.69 4.52 1.78; H13 -2.53 4.80 2.44; Si(s) -0.31 1.93 -0.12; Si(s) -2.50 -0.60 0.12; Ni(s) -4.18 1.06 0.08; Ni(s) 1.19 3.65 0.13; Si(s) -0.39 6.83 0.09; Si(s) -2.56 4.43 0.03"}}, "run_times": ["a search for a fragment's poses with the learned potential PET-MAD (93 atoms): 789 s on 16 vCPUs (AMD EPYC).", "a search for a step's saddles with the learned potential PET-MAD, 2 runs (93 atoms): 626 to 2,085 s each on 16 vCPUs (AMD EPYC, Intel Xeon).", "rev-vdW-DF2 search for a saddle and its ends in our DFT code, with the learned potential PET-MAD choosing the steps, 3 runs (93 atoms): 545 to 1,161 s each on 16 vCPUs (AMD EPYC, Intel Xeon).", "rev-vdW-DF2 relaxation of a slab in our DFT code (80 atoms): 40 s on 16 vCPUs (Intel Xeon).", "rev-vdW-DF2 single point on a slab in our DFT code, with a search for lower electronic states, 3 runs (80 to 93 atoms): 25 to 955 s each on 16 vCPUs (AMD EPYC, Intel Xeon).", "r²SCAN+rVV10 single point on a slab in our DFT code, with a search for lower electronic states, 2 runs (80 to 93 atoms): 148 to 243 s each on 16 vCPUs (AMD EPYC, Intel Xeon).", "optB88-vdW single point on a slab in our DFT code, with a search for lower electronic states, 2 runs (80 to 93 atoms): 48 to 68 s each on 16 vCPUs (Intel Xeon).", "RPBE single point on a slab in our DFT code, with a search for lower electronic states, 2 runs (80 to 93 atoms): 28 to 42 s each on 16 vCPUs (AMD EPYC).", "searches for saddles and their ends with a learned potential, and not DFT (93 atoms): 21 s on one shared H100.", "rev-vdW-DF2 force constants of an adsorbate by finite differences in our DFT code, 3 runs (93 atoms): 430 to 898 s each on 16 vCPUs (AMD EPYC, Intel Xeon)."]}